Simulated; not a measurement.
{"formula": "Sr2PtSn6", "space_group": "Amm2", "property": "plasma frequency and Fermi velocity", "method": {"name": "r²SCAN", "program": "The DFT code and BoltzTraP2 26.3.1", "known_error": "In our tests on 28 metals, its plasma frequencies missed the measured ones by 13% in the median and were mostly too high, most of all in the magnets Fe and FeSn, at 1.7 and 2.6 times the measured."}, "notes": ["BoltzTraP2 interpolated the bands from 2498 irreducible k-points. The sums over the Fermi surface are at 300 K, without spin–orbit coupling. The plasma frequency is Drude's, unscreened. All electrons are taken to have one mean free path λ, which isn't calculated. Correlations that make electrons heavier are left out.", "The remaining notes are on the crystal's structure and ground state.", "r²SCAN puts grey tin, the reference for Sn, about 0.1 eV per atom too far below white tin, the metal (against the real difference in Mehl et al., arXiv:2010.07168). So a metal's formation energy can be about 0.1 eV too high for each Sn atom, as our fit to measured intermetallics also finds, with a wide scatter. That changes its energy above the hull only where elemental Sn is a competing phase."], "values": {"plasma_frequency_eV": 4.44, "rms_fermi_velocity_1e5_m_per_s": 7.56, "resistivity_times_mean_free_path_1e-16_ohm_m2": 20.2, "lowest_plasma_frequency_eV": 1.63, "highest_plasma_frequency_eV": 5.48, "resistivity_times_mean_free_path_along_best_axis_1e-16_ohm_m2": 13.7, "resistivity_times_mean_free_path_along_worst_axis_1e-16_ohm_m2": 108}, "structure": {"cell": {"a": 4.578, "b": 4.503, "c": 25.294}, "sites": [["Sr", "2a", 0, 0, 0], ["Sr", "2a", 0, 0, 0.3313], ["Pt", "2b", 0.5, 0, 0.5527], ["Sn", "2a", 0, 0, 0.6096], ["Sn", "2a", 0, 0, 0.7231], ["Sn", "2b", 0.5, 0, 0.1111], ["Sn", "2b", 0.5, 0, 0.2249], ["Sn", "2b", 0.5, 0, 0.4488], ["Sn", "2b", 0.5, 0, 0.8807]], "relaxed_in": "r²SCAN", "starting_structure": "a calculated one from the Alexandria database"}, "ground_state": {"method": "r²SCAN", "program": "dft", "energy_above_hull_meV_per_atom": 50, "magnetic_order": "none"}, "notes_on_the_results": {"notes": ["The plasma frequency is 5.48 eV along a, 5.14 along b and 1.63 along c, with a root mean square of 4.44. On their own k-mesh, these sums have 0.38 states per eV and atom at the Fermi level.", "The resistivity times λ is 13.7 × 10⁻¹⁶ Ω m² along a, 15.2 along b and 108 along c, with a harmonic mean of 20.2."]}, "run_times": {"this_property": ["r²SCAN single point with band energies, 10 runs (9 atoms, 243 k-points): from 13 s (bands at 68 k-points) to 65 s (bands at 1,249 k-points) on 16 vCPUs (AMD EPYC), summing to 6.0 min.", "BoltzTraP2, band interpolation and Boltzmann transport, 5 runs (9 atoms, 6 bands): from 5 s (68 irreducible k-points) to 47 s (2,498 irreducible k-points) on 4 vCPUs (AMD EPYC), summing to 78 s.", "Together these used 1.7 vCPU-hours."]}}